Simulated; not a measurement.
{"material": "VSb₂ on CdZnTe₂(110)", "family": "metallic compounds on III–V and II–VI semiconductors", "design": {"semiconductor": "CdZnTe2", "face": "(110)", "contact": "VSb2"}, "name": "VSb₂ on CdZnTe₂(110)", "semiconductor": "CdZnTe2", "semiconductor_face": "(110)", "contact": "VSb2", "contact_structure": "relaxed from COD 8100157", "contact_space_group": "I4/mcm", "spin": "none, so any magnetic order is left out", "terminating_element": null, "segregated_element": null, "method": "Periodic cells of alternating semiconductor and contact, each with two interfaces and its own orientation of the contact, which takes the strain. The learned potential PET-MAD chose each cell's endings and arrangement. Our DFT code then relaxed all but the semiconductor's middle in r²SCAN (PAW, 480 eV). A barrier joins r²SCAN's Fermi level to the bulk's HSE06 band edges through the electrostatic potential in that middle, with spin–orbit coupling in the valence edge. It and the interface energy are means of the cell's two interfaces. The interface energy is against the bulk semiconductor and the strained contact, whose strain energy is the learned potential's, at the chemical potentials given, which are in the middle of any range that is left free, and against the pure element for any added atoms. That with no reservoir has each cell at the potentials that favour it least, of those that the two crystals allow with the difference between the two mixed elements held as given. A relaxation has settled once its forces are under 0.12 eV/Å and the next step promises under 0.03 eV, or once they are under 0.35 eV/Å and two steps have gained under 0.03 eV.", "check_against_measurements": {"summary": "This method failed its comparison with measurements on such contacts. Against 47 published barriers of cleanly laid contacts on III–V crystals, nearly all pure metals and two on an antimony-covered face, it was 0.30 eV off (root mean square), and 0.19 eV too low on average. The difference between two contacts on one crystal was 0.22 eV off, which is worse than the 0.17 eV of predicting none, though the difference between two semiconductors under one metal did beat that. These compounds, the ordered alloys and interface energies are unchecked. So these values are this method's, and aren't known to be a real contact's.", "properties": {}}, "notes": ["every interface is clean and at 0 K; the search lets the outer 3 to 4 Å of each crystal mix, which for a reactive metal can take up most or all of the contact, as that may be only 11 Å thick", "the search is short and can miss the lowest arrangement, and the barriers have no image lowering or band bending", "the k-mesh is shifted to leave out the zone's centre, so states at a band's very edge aren't sampled; a negative barrier means that the Fermi level lies in the band, and its size is rough", "VASP supplied the band edges' small steps from the k-mesh to the true extrema, and the spin–orbit shift", "the two mixed elements' chemical potentials differ as the energies of formation of CdTe and ZnTe do, or as nearly as the contact allows", "CdZnTe₂ is an ordered crystal, which stands for the alloy with equal parts", "a parent compound's calculated gap is 0.2 to 0.4 eV too narrow, so this crystal's is probably narrower than the real alloy's", "the comparison with measurements above has no II–VI crystal; in a separate one, electron barriers on ZnS, ZnTe and CdTe were nearly 0.4 eV too low"], "electron_barrier_eV": 0.71, "hole_barrier_eV": 0.77, "hse06_band_gap_eV": 1.48, "interface_energy_J_per_m2": 0.53, "interface_energy_with_no_reservoir_J_per_m2": 0.59, "values_are": "means over the cells", "cells_without_a_result": 0, "barrier_standard_error_eV": 0.11, "barrier_standard_error_is": "from the difference between a cell's two interfaces", "chemical_potentials_against_the_elements_eV": {"Cd": -0.56, "Zn": -0.56, "Te": -0.56, "V": -0.09, "Sb": -0.04}, "cells": [{"contact_face": "(101)", "contact_strains_percent": [3.7, -2.9], "area_angstrom2": 57.0, "formula": "Cd11Sb22Te24V12Zn12", "electron_barrier_eV": 0.68, "hole_barrier_eV": 0.8, "interface_energy_J_per_m2": 0.54, "rough_electron_barriers_at_the_semiconductors_upper_and_lower_faces_from_the_field_in_its_middle_eV": [0.9, 0.46], "k_mesh": [4, 4, 1], "largest_force_eV_per_angstrom": 0.04, "relaxation_settled": true, "thickest_mixed_layer_angstrom": 0.0, "contact_atoms": 34, "contact_atoms_over_3.6_angstrom_from_the_semiconductors": 22, "structure_from_the_learned_potential": {"lattice_angstrom": [[0.0, 6.376, 0.0], [-8.936, 0.0, 0.0], [-1.597, 0.477, 39.189]], "species": ["Sb", "Sb", "V", "V", "Sb", "Sb", "Sb", "V", "Sb", "Sb", "Te", "Zn", "Te", "Zn", "Cd", "Te", "Cd", "Te", "Zn", "Te", "Zn", "Te", "Te", "Cd", "Te", "Cd", "Zn", "Te", "Zn", "Te", "Te", "Cd", "Te", "Cd", "Zn", "Te", "Zn", "Te", "Te", "Cd", "Te", "Cd", "Zn", "Te", "Zn", "Te", "Te", "Cd", "Te", "Cd", "Zn", "Zn", "Te", "Te", "Te", "Cd", "Te", "Sb", "Sb", "V", "V", "V", "Sb", "Sb", "Sb", "V", "V", "Sb", "Sb", "Sb", "Sb", "V", "V", "Sb", "Sb", "Sb", "Sb", "V", "V", "Sb", "Sb"], "cartesian_positions_angstrom": [[-1.028, 3.858, -17.057], [-5.488, 0.775, -16.855], [-8.194, 6.008, -16.606], [-3.732, 2.928, -16.561], [-2.131, 0.584, -16.061], [-6.381, 3.848, -16.061], [-8.181, 1.825, -14.97], [-1.827, 2.872, -14.703], [-3.584, 4.827, -14.519], [-0.285, 4.993, -14.23], [-6.666, 1.368, -12.4], [-4.356, 6.334, -12.376], [-2.194, 1.589, -12.326], [-0.009, 0.01, -12.003], [-6.673, 3.16, -10.154], [-4.487, 4.951, -10.102], [-2.276, 3.219, -10.01], [-8.924, 4.856, -9.904], [-4.482, -0.004, -7.806], [-6.691, 1.491, -7.862], [-8.918, 0.038, -7.751], [-2.246, 1.455, -7.825], [-4.468, 4.912, -5.585], [-6.702, 3.188, -5.585], [-8.936, 4.912, -5.585], [-2.234, 3.188, -5.585], [-4.468, 0.0, -3.351], [-6.702, 1.464, -3.351], [-8.936, 0.0, -3.351], [-2.234, 1.464, -3.351], [-4.468, 4.912, -1.117], [-6.702, 3.188, -1.117], [-8.936, 4.912, -1.117], [-2.234, 3.188, -1.117], [-4.468, 0.0, 1.117], [-6.702, 1.464, 1.117], [-8.936, 0.0, 1.117], [-2.234, 1.464, 1.117], [-4.468, 4.912, 3.351], [-6.702, 3.188, 3.351], [-8.936, 4.912, 3.351], [-2.234, 3.188, 3.351], [-4.468, 0.0, 5.585], [-6.702, 1.464, 5.585], [-8.936, 0.0, 5.585], [-2.234, 1.464, 5.585], [-4.453, 4.907, 7.816], [-6.691, 3.179, 7.843], [-8.955, 4.856, 7.752], [-2.245, 3.122, 7.866], [-0.11, 0.036, 9.85], [-4.311, 0.133, 9.914], [-6.723, 1.412, 10.048], [-2.18, 1.636, 10.237], [-0.174, 4.971, 12.235], [-8.283, 2.235, 12.367], [-4.068, 5.158, 12.357], [-5.734, 1.085, 13.684], [-1.976, 1.55, 14.133], [-2.074, 5.044, 14.186], [-8.231, 0.167, 14.329], [-3.949, 3.371, 14.37], [-6.63, 4.354, 14.593], [-8.412, 2.409, 15.855], [-3.968, 5.62, 15.932], [-2.257, 3.346, 16.253], [-6.612, 0.156, 16.289], [-0.514, 5.477, 16.484], [-4.895, 2.292, 16.694], [-6.474, 4.346, 18.001], [-1.98, 1.147, 17.968], [-4.652, 0.157, 18.462], [-0.235, 3.354, 18.413], [-7.436, 1.15, 18.765], [-2.952, 4.336, 18.78], [-0.039, 5.518, 20.128], [-4.541, 2.344, 20.179], [-7.302, 3.322, 20.451], [-2.822, 0.148, 20.514], [-1.006, 2.306, 20.906], [-5.577, 5.566, 20.942]]}, "structure_relaxed_in_r2scan": {"lattice_angstrom": [[0.0, 6.376, 0.0], [-8.936, 0.0, 0.0], [-1.637, 0.409, 39.226]], "species": ["Sb", "Sb", "V", "V", "Sb", "Sb", "Sb", "V", "Sb", "Sb", "Te", "Zn", "Te", "Zn", "Cd", "Te", "Cd", "Te", "Zn", "Te", "Zn", "Te", "Te", "Cd", "Te", "Cd", "Zn", "Te", "Zn", "Te", "Te", "Cd", "Te", "Cd", "Zn", "Te", "Zn", "Te", "Te", "Cd", "Te", "Cd", "Zn", "Te", "Zn", "Te", "Te", "Cd", "Te", "Cd", "Zn", "Zn", "Te", "Te", "Te", "Cd", "Te", "Sb", "Sb", "V", "V", "V", "Sb", "Sb", "Sb", "V", "V", "Sb", "Sb", "Sb", "Sb", "V", "V", "Sb", "Sb", "Sb", "Sb", "V", "V", "Sb", "Sb"], "cartesian_positions_angstrom": [[-1.093, 3.852, -17.06], [-5.53, 0.835, -16.879], [-8.274, 6.083, -16.672], [-3.812, 2.951, -16.645], [-2.156, 0.612, -16.059], [-6.477, 3.91, -16.156], [-8.216, 1.884, -15.001], [-1.787, 2.886, -14.661], [-3.633, 4.741, -14.545], [-0.324, 5.078, -14.271], [-6.636, 1.373, -12.42], [-4.326, 6.336, -12.405], [-2.167, 1.585, -12.287], [0.005, 0.04, -11.979], [-6.643, 3.136, -10.181], [-4.481, 4.958, -10.099], [-2.283, 3.241, -9.996], [-8.9, 4.834, -9.916], [-4.476, 0.0, -7.812], [-6.68, 1.495, -7.86], [-8.902, 0.026, -7.771], [-2.231, 1.45, -7.823], [-4.468, 4.912, -5.585], [-6.702, 3.188, -5.585], [-8.936, 4.912, -5.585], [-2.234, 3.188, -5.585], [-4.468, 0.0, -3.351], [-6.702, 1.464, -3.351], [-8.936, 0.0, -3.351], [-2.234, 1.464, -3.351], [-4.468, 4.912, -1.117], [-6.702, 3.188, -1.117], [-8.936, 4.912, -1.117], [-2.234, 3.188, -1.117], [-4.468, 0.0, 1.117], [-6.702, 1.464, 1.117], [-8.936, 0.0, 1.117], [-2.234, 1.464, 1.117], [-4.468, 4.912, 3.351], [-6.702, 3.188, 3.351], [-8.936, 4.912, 3.351], [-2.234, 3.188, 3.351], [-4.468, 0.0, 5.585], [-6.702, 1.464, 5.585], [-8.936, 0.0, 5.585], [-2.234, 1.464, 5.585], [-4.445, 4.912, 7.819], [-6.682, 3.176, 7.863], [-8.944, 4.853, 7.742], [-2.24, 3.135, 7.862], [-0.1, 0.044, 9.839], [-4.303, 0.139, 9.931], [-6.708, 1.42, 10.061], [-2.165, 1.647, 10.224], [-0.146, 5.011, 12.23], [-8.374, 2.213, 12.369], [-4.051, 5.174, 12.411], [-5.736, 1.087, 13.735], [-1.979, 1.568, 14.222], [-2.034, 4.977, 14.197], [-8.206, 0.134, 14.395], [-3.972, 3.354, 14.4], [-6.639, 4.384, 14.658], [-8.371, 2.381, 15.895], [-3.906, 5.583, 15.948], [-2.282, 3.306, 16.346], [-6.54, 0.169, 16.384], [-0.507, 5.441, 16.529], [-4.887, 2.301, 16.755], [-6.466, 4.335, 18.025], [-1.971, 1.086, 17.997], [-4.667, 0.149, 18.49], [-0.315, 3.35, 18.407], [-7.492, 1.166, 18.802], [-3.003, 4.313, 18.832], [-0.109, 5.521, 20.123], [-4.579, 2.31, 20.184], [-7.346, 3.32, 20.471], [-2.844, 0.112, 20.561], [-1.086, 2.307, 20.905], [-5.633, 5.573, 20.956]]}}, {"contact_face": "(001)", "contact_strains_percent": [2.0, -2.9], "area_angstrom2": 85.5, "formula": "Cd21Sb32Te39V13Zn18", "electron_barrier_eV": 0.73, "hole_barrier_eV": 0.74, "interface_energy_J_per_m2": 0.52, "rough_electron_barriers_at_the_semiconductors_upper_and_lower_faces_from_the_field_in_its_middle_eV": [0.79, 0.68], "k_mesh": [4, 2, 1], "largest_force_eV_per_angstrom": 0.089, "relaxation_settled": true, "thickest_mixed_layer_angstrom": 0.0, "contact_atoms": 45, "contact_atoms_over_3.6_angstrom_from_the_semiconductors": 32, "structure_from_the_learned_potential": {"lattice_angstrom": [[0.0, 6.376, 0.0], [-13.403, 0.0, 0.0], [1.216, -2.97, 40.993]], "species": ["V", "V", "V", "V", "Sb", "Sb", "Sb", "Sb", "Sb", "Sb", "Sb", "Sb", "V", "Cd", "Cd", "Te", "Cd", "Te", "Te", "Te", "Zn", "Te", "Te", "Zn", "Zn", "Cd", "Cd", "Te", "Te", "Cd", "Te", "Zn", "Te", "Zn", "Te", "Zn", "Te", "Te", "Cd", "Te", "Cd", "Te", "Cd", "Zn", "Te", "Zn", "Te", "Zn", "Te", "Te", "Cd", "Te", "Cd", "Te", "Cd", "Zn", "Te", "Zn", "Te", "Zn", "Te", "Te", "Cd", "Te", "Cd", "Te", "Cd", "Zn", "Te", "Zn", "Te", "Zn", "Te", "Te", "Cd", "Te", "Cd", "Te", "Cd", "Zn", "Zn", "Te", "Zn", "Te", "Te", "Te", "Te", "Cd", "Te", "Cd", "Cd", "Sb", "Sb", "Sb", "Sb", "Sb", "Sb", "Sb", "Sb", "V", "V", "V", "V", "Sb", "Sb", "Sb", "Sb", "Sb", "Sb", "Sb", "Sb", "V", "V", "V", "V", "Sb", "Sb", "Sb", "Sb", "Sb", "Sb", "Sb", "Sb"], "cartesian_positions_angstrom": [[-5.71, 3.62, -18.932], [-2.335, 0.422, -18.824], [-12.386, 3.586, -18.846], [-9.015, 0.441, -18.932], [-10.092, 4.573, -17.63], [-3.449, 4.63, -17.565], [-0.04, 5.76, -17.415], [-4.613, 1.485, -17.413], [-6.695, 5.825, -17.461], [-1.376, 2.553, -17.272], [-7.926, 2.636, -17.342], [-11.419, 1.51, -17.094], [-9.027, 0.332, -16.579], [-11.177, 3.101, -14.581], [-6.844, 3.186, -14.594], [-4.474, 4.773, -14.552], [-2.148, 3.092, -14.511], [-13.372, 4.933, -14.448], [-9.034, 5.058, -14.328], [-6.694, 1.453, -12.36], [-4.48, 6.303, -12.346], [-2.243, 1.397, -12.311], [-11.178, 1.52, -12.237], [-13.366, 6.397, -12.226], [-8.954, 0.066, -12.098], [-2.25, 3.167, -10.086], [-6.676, 3.167, -10.094], [-4.469, 4.913, -10.069], [-0.023, 4.911, -10.028], [-11.176, 3.231, -9.996], [-8.914, 4.902, -9.971], [-8.923, 0.018, -7.777], [-11.175, 1.456, -7.811], [-4.47, -0.007, -7.816], [-6.693, 1.473, -7.836], [-13.417, 0.006, -7.8], [-2.244, 1.469, -7.832], [-8.936, 4.912, -5.585], [-11.169, 3.188, -5.585], [-4.468, 4.912, -5.585], [-6.702, 3.188, -5.585], [-13.403, 4.912, -5.585], [-2.234, 3.188, -5.585], [-8.936, 0.0, -3.351], [-11.169, 1.464, -3.351], [-4.468, 0.0, -3.351], [-6.702, 1.464, -3.351], [-13.403, 0.0, -3.351], [-2.234, 1.464, -3.351], [-8.936, 4.912, -1.117], [-11.169, 3.188, -1.117], [-4.468, 4.912, -1.117], [-6.702, 3.188, -1.117], [-13.403, 4.912, -1.117], [-2.234, 3.188, -1.117], [-8.936, 0.0, 1.117], [-11.169, 1.464, 1.117], [-4.468, 0.0, 1.117], [-6.702, 1.464, 1.117], [-13.403, 0.0, 1.117], [-2.234, 1.464, 1.117], [-8.936, 4.912, 3.351], [-11.169, 3.188, 3.351], [-4.468, 4.912, 3.351], [-6.702, 3.188, 3.351], [-13.403, 4.912, 3.351], [-2.234, 3.188, 3.351], [-8.936, 0.0, 5.585], [-11.169, 1.464, 5.585], [-4.468, 0.0, 5.585], [-6.702, 1.464, 5.585], [-13.403, 0.0, 5.585], [-2.234, 1.464, 5.585], [-8.956, 4.89, 7.784], [-11.196, 3.169, 7.829], [-4.426, 4.904, 7.79], [-6.681, 3.239, 7.768], [-13.414, 4.906, 7.825], [-2.211, 3.131, 7.874], [-4.506, 0.037, 9.971], [-8.907, 0.024, 9.952], [-6.718, 1.492, 9.97], [-0.002, 6.327, 10.083], [-11.166, 1.415, 10.057], [-2.23, 1.434, 10.153], [-4.558, 4.895, 12.126], [-8.844, 4.961, 12.172], [-11.047, 3.147, 12.23], [-13.363, 4.804, 12.276], [-6.7, 3.026, 12.317], [-2.283, 3.143, 12.416], [-6.757, 1.685, 14.868], [-10.186, 2.752, 14.997], [-3.348, 2.782, 15.077], [-8.83, 5.984, 15.041], [-0.061, 1.667, 15.108], [-5.409, 4.884, 15.128], [-2.154, 5.989, 15.221], [-12.284, 4.827, 15.24], [-7.814, 3.813, 16.463], [-4.457, 0.656, 16.54], [-11.165, 0.617, 16.537], [-1.094, 3.825, 16.666], [-2.15, 1.616, 17.9], [-8.861, 1.604, 17.781], [-12.204, 2.814, 17.901], [-5.517, 2.836, 17.818], [-0.035, 6.026, 17.98], [-6.751, 6.013, 17.822], [-3.406, 4.825, 17.904], [-10.117, 4.812, 17.85], [-4.456, 0.633, 19.297], [-11.126, 0.638, 19.327], [-1.083, 3.826, 19.387], [-7.807, 3.801, 19.158], [-5.528, 4.818, 20.729], [-12.208, 4.821, 20.818], [-2.174, 6.025, 20.799], [-8.86, 5.988, 20.685], [-3.41, 2.845, 20.689], [-10.108, 2.835, 20.75], [-6.776, 1.647, 20.676], [-0.049, 1.634, 20.814]]}, "structure_relaxed_in_r2scan": {"lattice_angstrom": [[0.0, 6.376, 0.0], [-13.403, 0.0, 0.0], [1.279, -3.007, 40.984]], "species": ["V", "V", "V", "V", "Sb", "Sb", "Sb", "Sb", "Sb", "Sb", "Sb", "Sb", "V", "Cd", "Cd", "Te", "Cd", "Te", "Te", "Te", "Zn", "Te", "Te", "Zn", "Zn", "Cd", "Cd", "Te", "Te", "Cd", "Te", "Zn", "Te", "Zn", "Te", "Zn", "Te", "Te", "Cd", "Te", "Cd", "Te", "Cd", "Zn", "Te", "Zn", "Te", "Zn", "Te", "Te", "Cd", "Te", "Cd", "Te", "Cd", "Zn", "Te", "Zn", "Te", "Zn", "Te", "Te", "Cd", "Te", "Cd", "Te", "Cd", "Zn", "Te", "Zn", "Te", "Zn", "Te", "Te", "Cd", "Te", "Cd", "Te", "Cd", "Zn", "Zn", "Te", "Zn", "Te", "Te", "Te", "Te", "Cd", "Te", "Cd", "Cd", "Sb", "Sb", "Sb", "Sb", "Sb", "Sb", "Sb", "Sb", "V", "V", "V", "V", "Sb", "Sb", "Sb", "Sb", "Sb", "Sb", "Sb", "Sb", "V", "V", "V", "V", "Sb", "Sb", "Sb", "Sb", "Sb", "Sb", "Sb", "Sb"], "cartesian_positions_angstrom": [[-5.755, 3.648, -18.97], [-2.372, 0.446, -18.923], [-12.406, 3.606, -18.903], [-9.08, 0.476, -18.988], [-10.136, 4.632, -17.637], [-3.472, 4.65, -17.667], [-0.082, 5.749, -17.511], [-4.637, 1.48, -17.583], [-6.782, 5.821, -17.507], [-1.415, 2.56, -17.301], [-7.996, 2.622, -17.346], [-11.392, 1.492, -17.191], [-9.048, 0.314, -16.514], [-11.135, 3.048, -14.587], [-6.83, 3.188, -14.583], [-4.462, 4.772, -14.548], [-2.092, 3.15, -14.526], [-13.291, 4.932, -14.458], [-9.006, 5.02, -14.29], [-6.661, 1.441, -12.362], [-4.444, 6.278, -12.356], [-2.207, 1.384, -12.353], [-11.149, 1.503, -12.224], [-13.338, 6.363, -12.226], [-8.921, 0.062, -12.082], [-2.24, 3.141, -10.128], [-6.653, 3.168, -10.113], [-4.443, 4.908, -10.064], [-0.019, 4.9, -10.017], [-11.167, 3.24, -10.007], [-8.893, 4.896, -9.956], [-8.912, 0.026, -7.775], [-11.166, 1.461, -7.815], [-4.456, -0.006, -7.818], [-6.679, 1.479, -7.839], [-13.412, 0.009, -7.802], [-2.234, 1.477, -7.837], [-8.936, 4.912, -5.585], [-11.169, 3.188, -5.585], [-4.468, 4.912, -5.585], [-6.702, 3.188, -5.585], [-13.403, 4.912, -5.585], [-2.234, 3.188, -5.585], [-8.936, 0.0, -3.351], [-11.169, 1.464, -3.351], [-4.468, 0.0, -3.351], [-6.702, 1.464, -3.351], [-13.403, 0.0, -3.351], [-2.234, 1.464, -3.351], [-8.936, 4.912, -1.117], [-11.169, 3.188, -1.117], [-4.468, 4.912, -1.117], [-6.702, 3.188, -1.117], [-13.403, 4.912, -1.117], [-2.234, 3.188, -1.117], [-8.936, 0.0, 1.117], [-11.169, 1.464, 1.117], [-4.468, 0.0, 1.117], [-6.702, 1.464, 1.117], [-13.403, 0.0, 1.117], [-2.234, 1.464, 1.117], [-8.936, 4.912, 3.351], [-11.169, 3.188, 3.351], [-4.468, 4.912, 3.351], [-6.702, 3.188, 3.351], [-13.403, 4.912, 3.351], [-2.234, 3.188, 3.351], [-8.936, 0.0, 5.585], [-11.169, 1.464, 5.585], [-4.468, 0.0, 5.585], [-6.702, 1.464, 5.585], [-13.403, 0.0, 5.585], [-2.234, 1.464, 5.585], [-8.969, 4.887, 7.775], [-11.205, 3.154, 7.853], [-4.423, 4.897, 7.779], [-6.69, 3.253, 7.769], [-13.414, 4.905, 7.821], [-2.209, 3.123, 7.888], [-4.516, 0.029, 9.958], [-8.908, 0.03, 9.939], [-6.716, 1.497, 9.958], [-0.0, 6.32, 10.088], [-11.165, 1.424, 10.093], [-2.236, 1.423, 10.156], [-4.587, 4.924, 12.139], [-8.793, 4.983, 12.165], [-11.019, 3.23, 12.231], [-13.379, 4.816, 12.267], [-6.684, 2.985, 12.332], [-2.334, 3.205, 12.36], [-6.73, 1.66, 14.911], [-10.157, 2.723, 15.015], [-3.279, 2.778, 15.096], [-8.82, 5.944, 15.102], [0.018, 1.651, 15.162], [-5.401, 4.864, 15.201], [-2.133, 5.972, 15.286], [-12.262, 4.836, 15.327], [-7.777, 3.79, 16.528], [-4.442, 0.647, 16.584], [-11.119, 0.61, 16.618], [-1.075, 3.81, 16.698], [-2.142, 1.597, 17.901], [-8.852, 1.593, 17.826], [-12.203, 2.818, 17.922], [-5.519, 2.816, 17.853], [-0.034, 6.008, 17.995], [-6.763, 5.987, 17.869], [-3.424, 4.813, 17.901], [-10.107, 4.804, 17.894], [-4.459, 0.612, 19.293], [-11.14, 0.637, 19.324], [-1.092, 3.811, 19.363], [-7.805, 3.787, 19.196], [-5.496, 4.799, 20.721], [-12.204, 4.795, 20.796], [-2.162, 6.011, 20.71], [-8.861, 5.997, 20.665], [-3.412, 2.815, 20.645], [-10.117, 2.818, 20.702], [-6.786, 1.621, 20.67], [-0.049, 1.618, 20.756]]}}], "notes_on_the_results": {"notes": ["the search could add or remove atoms at the chemical potentials given, as if from a reservoir, and the interface energy includes what that gained; had the two crystals been their only source, with pure elements left over or the alloy's proportions shifted, the same cells would give 0.59 J/m², or less if those elements reacted in turn"]}, "run_times": ["structure search with the learned potential PET-MAD, 2 runs (81 to 123 atoms): 618 to 721 s each on 16 vCPUs (AMD EPYC).", "r²SCAN relaxation in our DFT code, 2 runs (81 to 123 atoms): 133 to 409 s each on 16 vCPUs (AMD EPYC, Intel Xeon).", "r²SCAN single point in our DFT code (81 atoms): 971 s on 16 vCPUs (Intel Xeon).", "r²SCAN single point in our DFT code (123 atoms): 197 s on 16 vCPUs (AMD EPYC)."]}